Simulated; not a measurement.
{"formula": "Ta2WFe", "space_group": "Fm-3m", "property": "optical response and colour of a metal", "method": {"name": "r²SCAN", "program": "dft", "known_error": "In our tests on 21 metals, its reflectance near 633 nm missed the measured one by 4 percentage points in the median, but by 19 to 28 in copper, TiN and AuAl₂, and in an earlier test by 38 in VN."}, "notes": ["The spectrum is that of independent particles, without local fields or spin–orbit coupling. The free electrons' damping isn't calculated, but taken as 0.1 eV. The transitions between bands are smeared by 0.1 eV, and their lifetimes, which would smooth peaks and dips, are left out.", "A reflectance is a flat surface's at normal incidence, and the colour is that of its mirror reflection in daylight. They and ε are means over polarisations. The film is free-standing and has that mean ε, and the sunlight is AM1.5G. The sphere is far smaller than the wavelength, and a value for a range is a mean over photon energy. The dip is the lowest clear local minimum from 390 to 750 nm, and its place is only rough.", "These are the figures of the magnetic order that is given, and can change much with that order. The plasma energy and colour can be far off if the moments are false. Its magnetic order, with its orbitals, has less symmetry than the structure, and so adds to any difference between polarisations. Domains, or warmth, would average that part out.", "The lowest plasmon is taken as the first energy at which ε₁ rises through zero with an ε₂ under 2, or under 5 if that zero is sharp. The strongest peak of energy loss can lie far higher. Over 8 eV ε₁ often grazes zero, so the plasmon can be many eV wide, and another zero could have counted. Its energy hasn't been tested against measurement.", "The remaining notes are on the crystal's structure and ground state.", "r²SCAN puts the magnetic metals Cr, Fe and Co too low in energy beside many of their compounds, so one that has been made can seem unstable, most of all where that element is among its competing phases.", "r²SCAN can give a metal moments that are too large, or that the real one lacks, and can choose the wrong order."], "caution": "The crystal's structure or ground state is in some doubt; see the notes after the results.", "structure": {"cell": {"a": 6.302}, "sites": [["Ta", "8c", 0.25, 0.25, 0.25], ["W", "4a", 0, 0, 0], ["Fe", "4b", 0.5, 0.5, 0.5]], "relaxed_in": "r²SCAN", "starting_structure": "a calculated one from the Alexandria database"}, "values": {"unscreened_plasma_energy_of_free_electrons_eV": 3.89, "lowest_plasmon_eV": 22.28, "interband_onset_eV": null, "reflectance_percent": {"450 nm": 59, "550 nm": 65, "633 nm": 62, "650 nm": 61}, "permittivity_at_633_nm": {"ε1": 9.1, "ε2": 42}, "dip_in_reflectance": {"wavelength_nm": 740, "reflectance_percent": 59}, "interband_ε2": {"0.5 eV": 59, "0.75 eV": 53, "1 eV": 54, "1.25 eV": 42, "1.5 eV": 36, "2 eV": 44, "3 eV": 19, "5 eV": 14}, "colour_CIELAB": {"L*": 84, "a*": -2, "b*": 5, "C*": 5}, "sunlight_absorbed_by_an_opaque_piece_percent": 38, "daylight_through_a_10_nm_film_percent": 11, "width_of_hyperbolic_range_eV": null, "absorption_of_a_small_sphere_in_water_um2_per_um3": {"400 to 700 nm": 9.7, "700 to 1350 nm": 3.2}, "mean_interband_ε2_from_800_to_2500_nm": 48}, "ground_state": {"method": "r²SCAN", "program": "dft", "energy_above_hull_meV_per_atom": 87, "magnetic_order": "antiferromagnetic", "kind_of_order_is_decided_in_this_method": false}, "notes_on_the_results": {"notes": ["The mean ε₁ first rises through zero at 0.59 eV, but with an ε₂ of 61 that is too damped to count as a plasmon. The lowest zero that is sharp, or has little loss, is the plasmon at 22.28 eV.", "The mean ε₂ of the transitions between bands is already over 1 at 0.3 eV, the lowest energy that is looked at, so no onset is given. A clear window, in which it stays under 1 just above the plasmon, is looked for only where the plasmon lies under 5 eV.", "The absorption of a small sphere of it in water has no strong, clear peak between 0.5 and 5 eV, but rises to 39 μm² per μm³ by 5 eV. The sphere's plasmon needs ε₁ near −3.5 and a small ε₂.", "From 3.59 eV to 3.89 eV, ε₁ is negative for one polarisation and positive for another, and that is the widest of several such stretches. But to count as hyperbolic it has to be larger in size than ε₂ in both, and no such range is 0.05 eV wide. Within that stretch it comes nearest at 3.68 eV, where ε is −1.4 + 18i along a and 0.27 + 18i along c.", "The order of its spins splits polarisations that the structure makes alike, so its contrast between polarisations and any hyperbolic range may owe something to that order, and aren't given as values.", "The remaining notes are on the crystal's structure and ground state.", "The magnetic order is undecided, since the lowest states are too close to rank with confidence."]}, "run_times": {"this_property": ["r²SCAN single point with independent-particle optics (8 atoms, 1,728 k-points, 136 bands, k·p interpolation between the k-points, spin-polarised): 2.9 min on 16 vCPUs (Intel Xeon)."]}}